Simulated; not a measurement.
{"material": "amorphous Si₆₄Mg₃₆ oxynitride with 34% N", "family": "silicate glasses and oxynitrides", "design": {"base": "Si", "second": "Mg", "second_percent": 36, "third": null, "third_percent": 0, "fourth": null, "fourth_percent": 0, "nitrogen": 34}, "nominal_atomic_percent": {"Mg": 14.99, "N": 19.84, "O": 38.52, "Si": 26.65}, "method": "The learned potential PET-MAD-S 1.6 cooled 6 melts of about 100 atoms (starting temperature 3500 to 4300 K) at 77 to 95 K/ps, with its pressure corrected to DFT's, to 45% of their starting temperature, and then to 300 K in a few ps. r²SCAN+rVV10 then relaxed each glass's atoms and volume at 0 K. Springs kept the hot anions from pairing. So fast a quench leaves more disorder than a real glass has, and the composition may really crystallise or unmix. VASP then calculated the cells in r²SCAN+rVV10 at one k-point, without spin. A cell counts as relaxed if no force is over 0.15 eV/Å. A learned potential proposes how the ions follow a strain or a field, and directions in which it slides are pinned. That can leave one cell's modulus a fifth too high. The moduli are Voigt's averages, an upper bound. Neighbours are counted within 1.32 times the cation's usual distance to its three nearest anions, and their means are over the cations. The mean bond length averages each kind of bond's median. The formation energy is from the elements' crystals and molecules, whose runs had their own cutoff and k-meshes, with no correction. The electrons' responses are plain r²SCAN's. The spectrum is of independent electrons on a finer mesh, with the empty bands raised by HSE06's shift. Tauc's line is fitted where α is 30,000 to 200,000 per cm, and no gap is given where it ends well below the cells' lowest transitions. The index is at 633 nm, from ε∞ in a finite field, with that spectrum's dispersion.", "check_against_measurements": {"summary": "Against measurements on dense films and bulk glasses of oxides and oxynitrides, this method's mean error, and its root-mean-square error in a change, were: density 1% low and 5% (45 cases); Young's modulus 18% low and 21% (29 cases); index 1% high and 3% (34 cases); dielectric constant κ 3% low and 37% (76 cases); Tauc gap 13% low and 23% (31 cases, and 1 with no value). Over amorphous materials of all sorts, they were 1% high and 2% for 50 bond lengths, and 1% high and 13% for 53 coordination numbers. No formation energy or thermal conductivity was compared.", "properties": {"density": {"bar": "met", "least_change_taken_as_resolved": "12%"}, "Young's modulus": {"bar": "missed, with an error in a change of 21% (23% among films), against a bar of 11% and 64% for predicting no change", "least_change_taken_as_resolved": "26%"}, "refractive index": {"bar": "missed, with an error in a change of 4.1% among films, against a bar of 3.5% and 19% for predicting no change", "least_change_taken_as_resolved": "7%"}, "dielectric constant κ": {"bar": "missed, with an error in a change of 37% (45% among films), against a bar of 15% and 90% for predicting no change", "least_change_taken_as_resolved": "45%"}, "Tauc gap": {"bar": "missed, with an error in a change of 23%, against a bar of 9% and 39% for predicting no change", "least_change_taken_as_resolved": "26%"}, "mean bond length": {"bar": "missed, with an error in a change of 2.7% among films, against a bar of 2% and 22% for predicting no change", "least_change_taken_as_resolved": "4%"}, "mean coordination number": {"bar": "missed, with an error in a change of 13% (15% among films), against a bar of 10% and 69% for predicting no change", "least_change_taken_as_resolved": "17%"}}}, "density_g_per_cm3": {"mean": 2.774, "standard_error": 0.028, "cells": 6}, "youngs_modulus_gpa": {"mean": 128.299, "standard_error": 4.303, "cells": 6}, "refractive_index": {"mean": 1.726, "standard_error": 0.003, "cells": 4}, "static_dielectric_constant": {"mean": 7.742, "standard_error": 0.118, "cells": 4}, "tauc_gap_ev": {"mean": 5.351, "standard_error": 0.165, "cells": 4}, "mean_coordination": {"mean": 4.251, "standard_error": 0.026, "cells": 6}, "mean_bond_length_angstrom": {"mean": 1.835, "standard_error": 0.003, "cells": 6}, "formation_energy_ev_per_atom": {"mean": -2.287, "standard_error": 0.009, "cells": 6}, "reuss_lower_bound_on_youngs_modulus_gpa": 123.397, "neighbours": {"Mg": {"N": {"number": 1.644, "median_distance_angstrom": 2.143}, "O": {"number": 3.067, "median_distance_angstrom": 2.051}}, "N": {"Mg": {"number": 1.233, "median_distance_angstrom": 2.143}, "Si": {"number": 2.25, "median_distance_angstrom": 1.708}}, "O": {"Mg": {"number": 1.19, "median_distance_angstrom": 2.051}, "Si": {"number": 1.608, "median_distance_angstrom": 1.646}}, "Si": {"N": {"number": 1.677, "median_distance_angstrom": 1.708}, "O": {"number": 2.317, "median_distance_angstrom": 1.646}}}, "spectrum": {"note": "Near and below the gap it includes the defect states that so fast a quench leaves.", "photon_energy_ev": [4.4, 4.9, 5.4, 5.9, 6.4, 6.9, 7.4, 7.9, 8.4], "epsilon_2": [0.003, 0.016, 0.061, 0.134, 0.278, 0.574, 0.931, 1.317, 1.77]}, "notes_on_the_results": {"remarks": ["HSE06's highest filled and lowest empty levels at Γ, which may be a defect's, lie 4.47, 4.74, 4.64, 4.44 eV apart in the cells. It puts the six levels on each side of the gap 0.95 eV further apart, on average, than r²SCAN does.", "Tauc's line is fitted to the cells' mean r²SCAN spectrum of independent electrons, raised by that much, where α is 30,000 to 200,000 cm⁻¹. α first reaches 10,000 cm⁻¹ at 5.50 eV and 100,000 cm⁻¹ at 6.95 eV.", "The cells' own indices are 1.731, 1.716, 1.731, 1.728, and those cells' mean density is 2.815 g/cm³."]}, "run_times": ["melt and quench on the learned potential PET-MAD-S 1.6 (with VASP's single points, to correct its pressure), 6 runs (98 to 101 atoms): 3,503 to 6,251 s each on 4 vCPUs (Intel Xeon).", "r²SCAN+rVV10 relaxation in VASP, 6 runs (98 to 101 atoms): 179 to 387 s each on 16 vCPUs (AMD EPYC, Intel Xeon).", "r²SCAN response to a field in VASP, 4 runs (101 atoms): 445 to 802 s each on 16 vCPUs (AMD EPYC, Intel Xeon).", "r²SCAN+rVV10 force constants in VASP, 4 runs (101 atoms): 431 to 653 s each on 16 vCPUs (AMD EPYC).", "r²SCAN+rVV10 elastic constants in VASP, 6 runs (98 to 101 atoms): 452 to 756 s each on 16 vCPUs (AMD EPYC, Intel Xeon).", "HSE06 levels in VASP, 4 runs (101 atoms): 71 to 135 s each on 16 vCPUs (AMD EPYC, Intel Xeon).", "r²SCAN optical spectrum in VASP, 4 runs (101 atoms): 410 to 621 s each on 16 vCPUs (AMD EPYC, Intel Xeon)."]}